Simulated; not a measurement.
{"formula": "V2GaC", "space_group": "R-3m", "property": "magnetic ground state among collinear orders", "method": {"name": "r²SCAN", "program": "dft", "known_error": "On metals of V to Ni other than oxides and halides in our tests, it told rightly whether a magnet has a net moment or is an antiferromagnet in 82 of 96, made strong magnets' net moments 14% too large on average, and gave moments to 13 of 22 that have no magnetic order. Its competing phases and elements may have used any of our builds. Put on one zero, their energies agreed within 0.13 meV per atom in nine of ten, but about one magnetic run in fifty ended in another state."}, "notes": ["The moments are spins alone, and a site's is that within a sphere whose radius is about 0.4 of its atom's shortest bond.", "Plain r²SCAN's moments in the antiferromagnetic metals that we tested were about right where the measured ones are large, but 1 to 2 μB too high where those are about 2 μB or less. Plain r²SCAN also gives moments, small or large, to many metals that have no magnetic order."], "caution": "Some of these results are doubtful; see the notes after them.", "structure": {"cell": {"a": 2.925, "c": 19.365}, "sites": [["V", "6c", 0, 0, 0.223], ["Ga", "3a", 0, 0, 0], ["C", "3b", 0, 0, 0.5]], "relaxed_in": "r²SCAN", "starting_structure": "a calculated one from the Alexandria database"}, "values": {"magnetic_order": "antiferromagnetic", "kind_of_order_is_decided_in_this_method": false, "net_moment_μB_per_formula_unit": 0.0, "site_moments_μB": {"V": [0.38, -0.38]}, "list_of_orders": [{"order": "the ground state's order (spins opposed in 1/3 of the V–V pairs at 2.75 Å)", "energy_meV_per_magnetic_atom": -2.9}, {"order": "no moments", "energy_meV_per_magnetic_atom": 0}]}, "ground_state": {"method": "r²SCAN", "program": "dft", "energy_above_hull_meV_per_atom": 75}, "notes_on_the_results": {"notes": ["By their coarse meshes of k-points, the list's energies can be several meV off.", "The crystal lies 75 meV per atom above another structure of this formula, one from the Materials Project in space group P6_3/mmc.", "The magnetic order is undecided, since the lowest states are too close to rank with confidence. The values are for one of them. Spins are opposed in 1/3 of the V–V pairs at 2.76 Å and in 2/3 at 2.92 Å. The spins form alternating (012) layers, 2.5 Å apart. DFT often gives a metal weak moments that the real one lacks, so this one's may not be real.", "This is the lowest state found from ten collinear starts. The list's distances and energies, per V, are from rougher runs with fewer k-points, on the structure relaxed from parallel spins. With the two compared states relaxed and with the full k-points, this state lies 3.2 meV per V below the state without moments.", "In its magnetic order, a distortion strains the crystal by up to 0.3%, which is averaged out in the structure that is given."]}}